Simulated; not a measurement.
{"formula": "Cr3(P2O7)2", "space_group": "P2_1/c", "property": "orbital make-up of the electronic states", "method": {"name": "r²SCAN+U (U = 1 eV on Cr), with Löwdin's projections of the states", "program": "our DFT code", "known_error": "In our tests on eleven compounds of Cr to Ni, VASP's U, which acts on other orbitals than our DFT code's, gave the d states 1 to 9 points more of the valence edge, in one made the lowest empty state another band's, and moved the d states' centre up by up to 0.4 eV and the anion's p down by up to 0.6 in the five where those were compared, while another choice of orbitals often changes a share by 10 to 60% of itself."}, "notes": ["Our DFT code projects the states on free atoms' orbitals, made orthogonal by Löwdin's method, and our own script averages over energy, so counts and shares are approximate.", "A shell's centre is the mean energy of the middle 80% of its filled states, over all its element's atoms, and its marks are the means around their 10% and 90% points. Its count includes its share of the bonds, so a formally empty shell has one too.", "What a shell has below the lowest energy that is counted, as in the 2s bands of N, O and F, is left out, so its count can be short.", "Energies are from the Fermi level, and states are counted down to −12 eV. A shell may have gaps between its marks, so its centre is a mean and needn't be a level. Weight in a distant band can pull a mark far out, and the centre too.", "The U lowers the filled states of the shell that it acts on and raises the empty ones, so these figures depend on its size.", "Densities of states are of both spins, and are converged to about 5%, except beside narrow peaks and in dips. Those at the Fermi level are averaged over about 0.1 eV, so beside a steep edge they take in its tail.", "The rest of the states lies in shells that aren't named, such as most elements' outer s, or in no orbital, as between the atoms. Most metals' empty p shells aren't projected on, so their neighbours' counts and shares take in part of that weight.", "The remaining notes are on the crystal's structure and ground state.", "r²SCAN+U can choose the wrong magnetic order, or give one to a crystal that really has none."], "caution": "The crystal's structure or ground state is in some doubt; see the notes after the results.", "values": {"filled_shells": {"Cr 3d": {"electrons_per_atom": 4.1, "centre_eV": -3.78, "lower_mark_eV": -7.7, "upper_mark_eV": -1.5}, "P 3p": {"electrons_per_atom": 1.0, "centre_eV": -8.09, "lower_mark_eV": -9.8, "upper_mark_eV": -4.9}, "O 2p": {"electrons_per_atom": 4.8, "centre_eV": -5.91, "lower_mark_eV": -9.1, "upper_mark_eV": -3.5}}, "states_at_the_fermi_level_per_eV_per_atom": 0.18, "mean_states_per_eV_per_atom_in_ranges_from_the_fermi_level": {"−1.5 to 0 eV": 0.032, "−0.3 to 0 eV": 0.16, "0 to 0.3 eV": 0.16, "0 to 1.5 eV": 0.095}, "shares_at_the_fermi_level_percent": {"Cr 3d": 75, "O 2p": 15, "P 3p": 1, "the rest": 9}, "states_at_the_fermi_level_per_eV_per_atom_of_its_element": {"Cr 3d": 0.93, "P 3p": 0.011, "O 2p": 0.04}}, "structure": {"cell": {"a": 7.253, "b": 7.898, "c": 9.309, "beta": 110.87}, "sites": [["Cr", "2a", 0, 0, 0], ["Cr", "4e", 0.1948, 0.1334, 0.5283], ["P", "4e", 0.1099, 0.709, 0.8039], ["P", "4e", 0.3992, 0.038, 0.2925], ["O", "4e", 0.0021, 0.2057, 0.8728], ["O", "4e", 0.0284, 0.5797, 0.8893], ["O", "4e", 0.1236, 0.6188, 0.3732], ["O", "4e", 0.2642, 0.0965, 0.1298], ["O", "4e", 0.3216, 0.6483, 0.8162], ["O", "4e", 0.3696, 0.1538, 0.411], ["O", "4e", 0.3891, 0.5074, 0.19]], "relaxed_in": "r²SCAN+U (U = 1 eV on Cr)", "starting_structure": "a calculated one from the Materials Project"}, "ground_state": {"method": "r²SCAN+U", "program": "our DFT code", "energy_above_hull_meV_per_atom": 46, "magnetic_order": "ferromagnetic", "kind_of_order_is_decided_in_this_method": false}, "notes_on_the_results": {"notes": ["Within 1.5 eV of the Fermi level the density of states, per eV and atom and averaged over about 0.1 eV, is highest (0.25) at +0.10 eV. It stays above half of that from −0.23 to +0.23 eV. Unaveraged, it is under 0.002, as in a gap or a very light band, from about −1.82 to −0.18 eV.", "The remaining notes are on the crystal's structure and ground state.", "Another structure of this formula, one from the Materials Project in space group P-1, lies 40 meV per atom below the crystal.", "The magnetic order is undecided, since the lowest states are too close to rank with confidence.", "The electrons with a U may settle in several states, and this is the lowest that a search found in this cell.", "The ground state's Fermi level lies about 0.2 eV above a gap of about 1.7 eV, with 2 electrons between them for every 42 atoms, and about 0.2 eV below a gap of about 0.6 eV, with 2 holes between them for every 42 atoms. A functional without exact exchange, or a high symmetry, can spread out a carrier that the real crystal traps.", "The crystal comes out as a metal with its U, which suits insulators: a U favours moments, and an order of charges or orbitals that would open a gap can be missed."]}, "run_times": {"this_property": ["Our DFT code, r²SCAN+U single point with density of states (42 atoms, 120 k-points, 720-point k-mesh for the density of states, spin-polarised): 6.6 min on 16 vCPUs (AMD EPYC)."]}}